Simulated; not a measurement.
{"formula": "V2Rh3In", "space_group": "P4/mmm", "property": "plasma frequency and Fermi velocity", "method": {"name": "r²SCAN", "program": "The DFT code and BoltzTraP2 26.3.1", "known_error": "In our tests on 28 metals, its plasma frequencies missed the measured ones by 13% in the median and were mostly too high, most of all in the magnets Fe and FeSn, at 1.7 and 2.6 times the measured."}, "notes": ["BoltzTraP2 interpolated the bands from 225 irreducible k-points. The sums over the Fermi surface are at 300 K, without spin–orbit coupling. The plasma frequency is Drude's, unscreened. All electrons are taken to have one mean free path λ, which isn't calculated. Correlations that make electrons heavier are left out.", "These are the figures of the magnetic order that is given, and can change much with that order.", "The remaining notes are on the crystal's structure and ground state.", "r²SCAN can give a metal moments that are too large, or that the real one lacks, and can choose the wrong order."], "caution": "The crystal's structure or ground state is in some doubt; see the notes after the results.", "structure": {"cell": {"a": 2.858, "c": 10.728}, "sites": [["V", "2g", 0, 0, 0.1619], ["Rh", "1c", 0.5, 0.5, 0], ["Rh", "2h", 0.5, 0.5, 0.3121], ["In", "1b", 0, 0, 0.5]], "relaxed_in": "r²SCAN", "starting_structure": "a calculated one from the Alexandria database"}, "values": {"plasma_frequency_eV": 3.84, "rms_fermi_velocity_1e5_m_per_s": 3.74, "resistivity_times_mean_free_path_1e-16_ohm_m2": 13.3, "lowest_plasma_frequency_eV": 2.98, "highest_plasma_frequency_eV": 4.2, "resistivity_times_mean_free_path_along_best_axis_1e-16_ohm_m2": 11.5, "resistivity_times_mean_free_path_along_worst_axis_1e-16_ohm_m2": 19.5}, "ground_state": {"method": "r²SCAN", "program": "dft", "energy_above_hull_meV_per_atom": 38, "magnetic_order": "antiferromagnetic", "kind_of_order_is_decided_in_this_method": false}, "notes_on_the_results": {"notes": ["The plasma frequency is 4.20 eV in the ab plane and 2.98 along c, with a root mean square of 3.84. On their own k-mesh, these sums have 0.59 states per eV and atom at the Fermi level.", "The resistivity times λ is 11.5 × 10⁻¹⁶ Ω m² in the ab plane and 19.5 along c, with a harmonic mean of 13.3.", "The remaining notes are on the crystal's structure and ground state.", "The magnetic order is undecided, since the lowest states are too close to rank with confidence."]}, "run_times": {"this_property": ["r²SCAN single point with band energies, 3 runs (6 atoms, 1,152 k-points, spin-polarised): from 14 s (bands at 90 k-points) to 26 s (bands at 320 k-points) on 16 vCPUs (AMD EPYC), summing to 61 s.", "BoltzTraP2, band interpolation and Boltzmann transport, 2 runs (6 atoms, 18 bands): 10 s (225 irreducible k-points) and 12 s (90 irreducible k-points) on 4 vCPUs (AMD EPYC).", "Together these used 18 vCPU-minutes."]}}